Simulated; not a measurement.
{"formula": "K3NaNp3Se8", "space_group": "R-3m", "property": "Mössbauer parameters", "of": {"nucleus": "237Np"}, "method": {"name": "r²SCAN+rVV10", "program": "dft", "known_error": "In our tests its isomer shifts missed 6 measured ones by 6 mm/s on average, of a range of 92."}, "notes": ["The parameters are for atoms at rest. They are calculated with harder PAW data than usual. Velocities are for the γ ray of 59.54 keV. The coupling is eQVzz, for the ground level's tabulated quadrupole moment Q of +3886 mb (Stone, IAEA, INDC(NDS)-0833, 2021).", "The isomer shift is against NpAl₂, from the density at the nucleus by a straight line that is fitted to the measured shifts of 6 sites. So few sites, of which only one is in a metal, make the known error itself unsure. The one of Np(VI) was missed by 16 mm/s when it was left out of the fit. We haven't compared this nucleus's calculated couplings with measured ones.", "Spin–orbit coupling is left out, which can move the gradients at and beside Np. In our tests it moved some heavy elements' by next to nothing, and Bi's in Bi₂Se₃ by over half.", "The gradients are those of the magnetic state, whose order, uneven filling of the orbitals or slight distortion can give a site a gradient or an asymmetry that the structure's symmetry forbids.", "The remaining notes are on the crystal's structure and ground state.", "A partly filled 5f shell has several states in r²SCAN, and a calculation can end in one that is up to 0.1 eV per atom above the lowest, with another gap and another ranking of the magnetic orders.", "The ground state's moments on neptunium are the spins alone, without the orbital moments that spin–orbit coupling brings. The real moments on neptunium, and their order, may be quite different, or they may vanish.", "r²SCAN puts the filled 5f levels of neptunium too high and the empty ones too low, so the real gap may be much wider than r²SCAN's.", "r²SCAN+rVV10 can choose the wrong magnetic order, or give one to a crystal that really has none."], "caution": "The crystal's structure or ground state is in some doubt; see the notes after the results.", "values": {"sites": {"Np": {"isomer_shift_mm_per_s": 1, "quadrupole_coupling_mm_per_s": null}}}, "structure": {"cell": {"a": 8.398, "c": 22.497}, "sites": [["K", "9d", 0.5, 0, 0.5], ["Na", "3a", 0, 0, 0], ["Np", "9e", 0.5, 0, 0], ["Se", "6c", 0, 0, 0.2624], ["Se", "18h", 0.1565, 0.8435, 0.5986]], "relaxed_in": "r²SCAN+rVV10", "starting_structure": "a calculated one from the Alexandria database"}, "ground_state": {"method": "r²SCAN+rVV10", "program": "dft", "energy_above_hull_meV_per_atom": 53, "magnetic_order": "ferrimagnetic"}, "notes_on_the_results": {"notes": ["At Np the calculation gives a quadrupole coupling eQVzz of +25.53 to +27.31 mm/s, from Vzz = +13.1 to +14.0 and η = 0.34 to 0.41, with Vzz in 10²¹ V/m².", "No quadrupole coupling is given as a value, since the f shell may be partly filled, and this calculation can't be relied on for which of its orbitals are filled.", "No hyperfine field is given, since at Np it usually comes mostly from the 5f electrons' orbital moment, which needs spin–orbit coupling.", "The remaining notes are on the crystal's structure and ground state.", "In its magnetic order, a distortion strains the crystal by up to 0.2%, which is averaged out in the structure that is given."]}, "run_times": {"this_property": ["r²SCAN+rVV10 single point with electric field gradients, with its SCF unconverged (15 atoms, 108 k-points, spin-polarised, 800 eV cutoff): 7.3 min on 16 vCPUs (AMD EPYC).", "r²SCAN+rVV10 single point with electric field gradients (15 atoms, 108 k-points, spin-polarised, 800 eV cutoff): 12 min on 32 vCPUs (AMD EPYC).", "Together these used 8.4 vCPU-hours."]}}